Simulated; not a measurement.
{"formula": "Eu2LuNbO6", "space_group": "P2_1/c", "property": "altermagnetism and spin splitting", "method": {"name": "r²SCAN", "program": "dft", "known_error": "Its classing of a given order agreed with a second analysis for all 137 antiferromagnets in our tests, so it is as sure as the calculated order and structure."}, "notes": ["The remaining notes are on the crystal's structure and ground state.", "r²SCAN can make the volume of a compound of divalent Eu 5% too small.", "r²SCAN puts europium's filled 4f states too high, so the real gap may be much wider than r²SCAN's.", "r²SCAN can choose the wrong magnetic order, or give one to a crystal that really has none."], "caution": "The crystal's structure or ground state is in some doubt; see the notes after the results.", "structure": {"cell": {"a": 5.713, "b": 5.836, "c": 9.921, "beta": 124.94}, "sites": [["Eu", "4e", 0.2625, 0.0472, 0.7499], ["Lu", "2a", 0, 0, 0], ["Nb", "2d", 0.5, 0, 0.5], ["O", "4e", 0.171, 0.0266, 0.2619], ["O", "4e", 0.2653, 0.6979, 0.0464], ["O", "4e", 0.3554, 0.2199, 0.0505]], "relaxed_in": "r²SCAN", "starting_structure": "a guess, made by putting other elements into another crystal's structure, and relaxing or resizing it with learned potentials"}, "values": {"is_altermagnet": false, "largest_spin_moment_within_a_sphere_μB": 6.62, "best_other_order_less_best_altermagnet_meV_per_magnetic_atom": -4.0}, "ground_state": {"method": "r²SCAN", "program": "dft", "energy_above_hull_meV_per_atom": 0, "magnetic_order": "antiferromagnetic"}, "notes_on_the_results": {"notes": ["In the calculated order, spins are opposed in all of the Eu–Eu pairs at 3.98 Å and in all at 4.11 Å. The real crystal's pattern can be another.", "It isn't an altermagnet, since an inversion takes one spin's atoms to the other's, which makes the two spins' bands the same at every k-point. Of the orders that were searched, the best altermagnet lies 4 meV per Eu higher. That compares the best order of each sort on the structure and k-points of the search's rougher runs, and so leaves out what each gains by relaxing.", "The remaining notes are on the crystal's structure and ground state.", "Going by its formulas, the lowest mixture of competing phases holds more trivalent Eu than the crystal does. r²SCAN binds that ion too weakly, and so puts the crystal too low against that mixture."]}}